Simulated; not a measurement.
{"formula": "C6H7BrO4", "space_group": "P-1", "property": "band gap under pressure", "method": {"name": "r²SCAN+rVV10, from cells of slightly less and more volume with the shape and atoms relaxed, at 0 K", "program": "dft", "known_error": "In our tests of r²SCAN on nine mostly stiff crystals without moments, the gap's dE/d ln V was on average 1.0 eV from the measured one and its dE/dP 7 meV per GPa, though a soft crystal's error per GPa can be many times that."}, "notes": ["Its molecules, chains or layers are only weakly bound to one another, so the modulus, and any slope per GPa, is rough.", "The remaining notes are on the crystal's structure and ground state.", "In a crystal of molecules, the gap in r²SCAN+rVV10 was typically 35 to 45% narrower than by G₀W₀ in our tests."], "caution": "Some of these results are doubtful; see the notes after them.", "values": {"gap_slope_with_pressure_meV_per_GPa": -11.9, "gap_slope_with_log_volume_eV": 0.13, "least_direct_gap_slope_with_log_volume_eV": -0.09, "hydrostatic_bulk_modulus_GPa": 11.1}, "structure": {"cell": {"a": 5.929, "b": 6.199, "c": 11.453, "alpha": 81.48, "beta": 88.43, "gamma": 62.07}, "sites": [["C", "2i", 0.1092, 0.4292, 0.2226], ["C", "2i", 0.142, 0.3112, 0.6803], ["C", "2i", 0.1487, 0.3464, 0.8126], ["C", "2i", 0.1455, 0.1489, 0.9057], ["C", "2i", 0.1576, 0.0742, 0.6546], ["C", "2i", 0.3061, 0.3952, 0.602], ["H", "2i", -0.0076, 0.108, 0.8844], ["H", "2i", 0.0101, 0.0398, 0.699], ["H", "2i", 0.1132, 0.2126, 0.9913], ["H", "2i", 0.1328, 0.0843, 0.5598], ["H", "2i", 0.3276, 0.9807, 0.9107], ["H", "2i", 0.3448, 0.922, 0.6851], ["H", "2i", 0.3778, 0.7154, 0.4716], ["O", "2i", 0.123, 0.4814, 0.3324], ["O", "2i", 0.2292, 0.6134, 0.562], ["O", "2i", 0.2631, 0.2605, 0.1781], ["O", "2i", 0.4725, 0.7849, 0.4165], ["Br", "2i", 0.3995, 0.443, 0.8593]], "relaxed_in": "r²SCAN+rVV10", "starting_structure": "a measured one from the Crystallography Open Database"}, "ground_state": {"method": "r²SCAN+rVV10", "program": "dft", "energy_above_hull_meV_per_atom": 231, "band_gap_eV": 4.55, "magnetic_order": "none"}, "notes_on_the_results": {"notes": ["With 2% less and more volume (steps of 0.02 in ln V), and the shape and atoms relaxed, the pressure changes by +0.24 and −0.20 GPa, which is a bulk modulus of 11.1 GPa. Each 1% of volume changes a by 0.38%, b by 0.37% and c by 0.22%, and the angles too.", "The r²SCAN+rVV10 gap changes by −2 meV when squeezed and by +4 meV when stretched, so dE/d ln V is 0.13 eV and dE/dP is −11.9 meV per GPa.", "The least direct gap changes by +3 meV when squeezed and by −1 meV when stretched, so its dE/d ln V is −0.09 eV and its dE/dP is 8.3 meV per GPa. The two sides differ, so that slope is rough.", "A slope of under 1 eV in the volume is within the method's error, so even its sign is unsure.", "The remaining notes are on the crystal's structure and ground state.", "Its volume ends 6% smaller than in the measured structure from which it began. The calculation leaves out thermal and zero-point expansion."]}, "run_times": {"this_property": ["r²SCAN+rVV10 relaxation in a fixed cell, 11 runs (36 atoms, 120 k-points): from 16 s (2 steps) to 62 s (10 steps) on 16 vCPUs, summing to 7.0 min.", "r²SCAN+rVV10 single point with band energies, 3 runs (36 atoms, 32 k-points, bands at 57 k-points): 7 to 9 s each on 16 vCPUs (AMD EPYC), summing to 24 s.", "Together these used 2.0 vCPU-hours."]}}